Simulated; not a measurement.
{"formula": "KZn2(BO3)Cl2", "space_group": "R32", "property": "point defect", "of": {"defect": "Zn vacancy"}, "method": {"name": "HSE06 supercell at one k-point, with the atoms held where r²SCAN left them after a search in PBEsol, and corrected for its size", "program": "VASP 6.6.1, with our DFT code for the band gap and the permittivities, and pydefect 0.10.1 for the correction", "known_error": "This sort of defect wasn't checked systematically, but donors' levels deeper than 0.1 eV were 0.3 eV from measured ones on average, and anion vacancies' 0.5 eV; it binds localised holes less deeply than our study in r²SCAN, by up to 2 eV in the widest gaps."}, "notes": ["Charges from +2 to −2 were calculated, in a supercell of 54 atoms whose images lie 9.9 Å apart. There, at one mean-value k-point, away from Γ, VASP relaxed 33 defect structures with PBEsol, and then, with r²SCAN, the best at each charge that the defect held. A relaxation stops, often at its first step in the second functional, once it is predicted to gain under 4 meV more in the first or 8 meV in the second, and that gain is counted. One that runs out of steps may have up to 50 meV left. The size correction (after Kumagai and Oba) uses a static permittivity of 4.6 to 5.6 by axis.", "Only the nearest neighbours are listed, so longer bonds may be left out.", "The remaining notes are on the crystal's structure and ground state.", "The gap in r²SCAN is typically 20 to 30% too narrow, by our tests."], "caution": "Some of these results are doubtful; see the notes after them.", "values": {"host_band_gap_eV": 5.59, "stable_charges": [0, -2], "further_charges_may_be_stable": true, "transition_levels": [{"charges": "0/-2", "above_valence_band_eV": 2.2, "below_conduction_band_eV": 3.39}]}, "structure": {"cell": {"a": 4.948, "c": 26.383}, "sites": [["K", "3a", 0, 0, 0], ["Zn", "6c", 0, 0, 0.1944], ["B", "3b", 0, 0, 0.5], ["O", "9e", 0.2774, 0, 0.5], ["Cl", "6c", 0, 0, 0.2798]], "relaxed_in": "r²SCAN", "starting_structure": "a calculated one from the Materials Project"}, "ground_state": {"method": "r²SCAN", "program": "our DFT code", "energy_above_hull_meV_per_atom": 0, "magnetic_order": "none"}, "notes_on_the_results": {"notes": ["VASP then ran HSE06 on three of the defect's structures and on the perfect cell, with the atoms held. Those are the states that were stable in r²SCAN or might become so, and the hybrid hasn't tested any other charge. The valence-band top is the perfect cell's highest level, moved by r²SCAN's step from its k-point to the true top, and the gap of 5.6 eV is HSE06's by our DFT code.", "As the Fermi level rises through the gap, the defect's charge goes from 0 to −2. (0/−2) lies 2.20 eV above the valence-band top and 3.39 eV below the conduction-band bottom. It takes more than one electron at once (negative U), and there the charge −1 lies 0.18 eV higher. No positive state was found to be stable in the gap.", "Counting from the valence-band top, the study from r²SCAN's energies, in the same gap, has (0/−1) unsettled at 1.40 eV; (−1/−2) at 2.69 eV. That study's energy at a charge of −1 isn't plain r²SCAN's, whose self-interaction tends to spread a carrier. The trapped hole's energy is taken from its orbital, as calculated in the same structure without that carrier.", "At a charge of −2, one K atom nearby moves 1.6 Å towards the site, and then has 3 O at 2.77 to 2.81 Å and 3 Cl at 3.21 to 3.26 Å. At a charge of 0, one Cl atom nearby moves 1.4 Å, and then has 1 O at 1.68 Å.", "At a charge of 0, HSE06 leaves a force of 0.7 eV/Å, net of any in the perfect cell, on an atom, so that state might gain up to some tenths of an eV by relaxing. With self-interaction taken out, the study in r²SCAN traps a hole 2.69 eV from the valence-band top, at a charge of −1. Methods can differ by half an eV or more on such a carrier, even on one structure.", "At a charge of 0 or above, the vacancy's holes can bond the anions around it in many ways. So further starting structures brought those anions together, or moved one towards the empty site. The most promising new structures, if any, were also relaxed in r²SCAN, and count where it finds them clearly lower. A still lower one isn't ruled out. At a charge of +1, r²SCAN's own state would be stable. It is left out, since this method can't put a further hole's energy on the same footing as the trapped first one's, so the defect may well turn positive.", "HSE06 often makes so wide a gap too narrow, by a few tenths of an eV or, in the widest, by over 2 eV, so levels may lie further from one edge or both than is given, and one just inside the true gap may be missed."]}, "run_times": {"this_property": ["Our DFT code, r²SCAN single point (9 atoms, 50 k-points): 5 s on 4 vCPUs (AMD EPYC).", "Our DFT code, HSE06 single point with band energies (9 atoms, 32 k-points, bands at 1 k-point): 23 s on 16 vCPUs (AMD EPYC).", "Our DFT code, r²SCAN single point with band energies (9 atoms, 108 k-points, bands at 4 k-points): 5 s on 4 vCPUs (AMD EPYC).", "Our DFT code, r²SCAN DFPT Γ-point phonons, permittivity and Born charges with their ground state (9 atoms, 50 k-points, further k-points of its own for the field's response): 16 s on 16 vCPUs (AMD EPYC).", "pydefect, finite-size charge corrections, 38 runs: 2 to 5 s each on 4 vCPUs, summing to 88 s.", "Its runs, timed or not, include those on the perfect crystal, and the semilocal search for the defect's structures."]}}